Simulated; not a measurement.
{"formula": "MgVPd4", "space_group": "P4/mmm", "property": "electric field gradients and quadrupole couplings", "method": {"name": "r²SCAN", "program": "our DFT code", "known_error": "In our tests on 74 crystals, none a known magnet or with a U, 83 quadrupole couplings lay typically 10% from the measured ones, but small ones can be far off, and in four salts with nearly degenerate d orbitals Fe's Mössbauer splittings were mostly 1.6 to 3 times too large."}, "notes": ["The gradients are for atoms at rest. Vzz is the tensor's principal value of largest size. A coupling is the size of eQVzz/h, for the isotope's tabulated quadrupole moment Q (Stone, IAEA, INDC(NDS)-0833, 2021). A site's number counts its element's sites in the structure's order.", "The gradients are those of the magnetic state, whose order, uneven filling of the orbitals or slight distortion can give a site a gradient or an asymmetry that the structure's symmetry forbids. Where it makes a site's atoms differ, the largest is given. An NQR line leaves out the hyperfine field of that order, which would split it.", "The remaining notes are on the crystal's structure and ground state.", "r²SCAN can give a metal moments that are too large, or that the real one lacks, and can choose the wrong order."], "caution": "Some of these results are doubtful; see the notes after them.", "values": {"sites": {"Mg": {"Vzz_1e21_V_per_m2": -0.7, "asymmetry": 0.01, "isotope": "25Mg", "quadrupole_coupling_size_MHz": 3.37, "highest_NQR_line_MHz": 1.01}, "V": {"Vzz_1e21_V_per_m2": 2.82, "asymmetry": 0.55, "Vzz_axis": "at right angles to c (towards a neighbouring V)", "isotope": "51V", "quadrupole_coupling_size_MHz": 3.55, "highest_NQR_line_MHz": 0.737}, "Pd1": {"Vzz_1e21_V_per_m2": 1.39, "asymmetry": 0.93, "isotope": "105Pd", "quadrupole_coupling_size_MHz": 22.3, "highest_NQR_line_MHz": 5.95}, "Pd2": {"Vzz_1e21_V_per_m2": 5.18, "asymmetry": 0.04, "isotope": "105Pd", "quadrupole_coupling_size_MHz": 82.6, "highest_NQR_line_MHz": 24.8}}}, "structure": {"cell": {"a": 2.816, "c": 11.304}, "sites": [["Mg", "1a", 0, 0, 0], ["V", "1d", 0.5, 0.5, 0.5], ["Pd", "2g", 0, 0, 0.341], ["Pd", "2h", 0.5, 0.5, 0.1627]], "relaxed_in": "r²SCAN", "starting_structure": "a calculated one from the Alexandria database"}, "ground_state": {"method": "r²SCAN", "program": "our DFT code", "energy_above_hull_meV_per_atom": 70, "magnetic_order": "antiferromagnetic"}, "notes_on_the_results": {"notes": ["By Löwdin's projections, V's d orbitals hold 3.74 electrons, and dxy + dx²−y² − (dxz + dyz)/2 − dz² is +0.15, with z along the axis of Vzz. These counts move charge from anions to cations, so they compare only between sites with like neighbours, and to about 0.03 electron. A positive imbalance makes Vzz more positive, but uneven p orbitals, which aren't counted, often outweigh it.", "The gradient at Pd1 and Pd2 is what is left of large parts that cancel. In our repeats of gradients over 0.3 × 10²¹ V/m² that passed our other checks, our DFT code's and VASP's sizes differed by over a quarter at 3 of 36 sites of Pd and 12 of 55 of Pt.", "At Mg, Pd1 and Pd2, a coarser mesh of k-points may change the gradient by up to a quarter, or by 0.04 × 10²¹ V/m² where it is small.", "Where the asymmetry is near 1, Vzz's sign and axis say little.", "The remaining notes are on the crystal's structure and ground state.", "In its magnetic order, a distortion strains the crystal by up to 0.4%, which is averaged out in the structure that is given."]}, "run_times": {"this_property": ["Our DFT code, r²SCAN single point with electric field gradients, 2 runs (12 atoms, spin-polarised): 79 s (546 k-points) and 2.7 min (1,100 k-points) on 16 vCPUs (Intel Xeon).", "Our DFT code, r²SCAN single point (12 atoms, 546 k-points, spin-polarised): 78 s on 16 vCPUs (Intel Xeon).", "Together these used 85 vCPU-minutes."]}}